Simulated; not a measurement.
{"formula": "NaLiUS3", "space_group": "P2_1/m", "property": "altermagnetism and spin splitting", "method": {"name": "r²SCAN", "program": "dft", "known_error": "Its classing of a given order agreed with a second analysis for all 137 antiferromagnets in our tests, so it is as sure as the calculated order and structure."}, "notes": ["These values belong to the calculated collinear order, which may well not be the real one, and another order would have others.", "The values leave out spin–orbit coupling.", "The remaining notes are on the crystal's structure and ground state.", "A partly filled 5f shell has several states in r²SCAN, and a calculation can end in one that is up to 0.1 eV per atom above the lowest, with another gap and another ranking of the magnetic orders.", "The moments on uranium are the spins alone, without the orbital moment, which opposes the spin and is usually as large or larger. The real moments on uranium, and their order, may be quite different, or they may vanish.", "r²SCAN puts the filled 5f levels of uranium too high and the empty ones too low, so the real gap may be much wider than r²SCAN's.", "With spin–orbit coupling a gap in r²SCAN is usually too narrow, so it needn't be nearer the real one than the gap without.", "r²SCAN can choose the wrong magnetic order, or give one to a crystal that really has none."], "caution": "The crystal's structure or ground state is in some doubt; see the notes after the results.", "values": {"is_altermagnet": false, "largest_spin_moment_within_a_sphere_μB": 1.85}, "structure": {"cell": {"a": 6.872, "b": 4.072, "c": 9.473, "beta": 92.76}, "sites": [["Na", "2e", 0.089, 0.25, 0.1782], ["Li", "2e", 0.7951, 0.25, 0.4759], ["U", "2e", 0.4051, 0.25, 0.814], ["S", "2e", 0.0829, 0.25, 0.6611], ["S", "2e", 0.4507, 0.25, 0.3309], ["S", "2e", 0.7252, 0.25, 0.0074]], "relaxed_in": "r²SCAN", "starting_structure": "a calculated one from the Alexandria database"}, "ground_state": {"method": "r²SCAN", "program": "dft", "energy_above_hull_meV_per_atom": 38, "magnetic_order": "antiferromagnetic"}, "notes_on_the_results": {"notes": ["In the calculated order, spins are parallel out to 4.07 Å, and opposed in all of the U–U pairs at 4.22 Å. The real crystal's pattern can be another.", "It isn't an altermagnet, since a translation takes one spin's atoms to the other's, which makes the two spins' bands the same at every k-point. None of the orders that were searched is one.", "The remaining notes are on the crystal's structure and ground state.", "The crystal's relaxation moved far from the starting structure."]}}